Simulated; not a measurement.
{"formula": "Sr2NbO4", "space_group": "I4/mmm", "property": "phonon-limited electrical resistivity", "method": {"name": "An attempt at harmonic phonons and their coupling to each spin's electrons by linear response in PBEsol, without spin–orbit coupling", "program": "dft", "known_error": "It leaves out magnons and disorder of the spins, and in our tests it gave 0.24 to 0.79 times the measured resistivities of seven magnets that are ordered at 300 K, and Fe's current a polarisation of 21%, against 77% measured in a film (arXiv:2412.20531)."}, "notes": ["It's in PBEsol since we don't run r²SCAN's linear response on magnets.", "The remaining notes are on the crystal's structure and ground state.", "Without a U, r²SCAN can turn an insulating oxide or halide with moments into a metal.", "r²SCAN can give a metal moments that are too large, or that the real one lacks, and can choose the wrong order."], "structure": {"cell": {"a": 4.006, "c": 12.738}, "sites": [["Sr", "4e", 0, 0, 0.3532], ["Nb", "2a", 0, 0, 0], ["O", "4c", 0, 0.5, 0], ["O", "4e", 0, 0, 0.1635]], "relaxed_in": "r²SCAN", "starting_structure": "a calculated one from the Alexandria database"}, "values": {"resistivity_300K_microohm_cm": null}, "ground_state": {"method": "r²SCAN", "program": "dft", "energy_above_hull_meV_per_atom": 28, "magnetic_order": "antiferromagnetic"}, "notes_on_the_results": {"notes": ["No value is given. Its moments change by 100% with the smearing and k-points of the linear response, so they are too fragile for it. For the linear response, the crystal was first relaxed again in PBEsol, where its volume is 1.8% smaller. The moments within its atoms' spheres are 36% below the ground state's."]}, "run_times": {"this_property": ["PBEsol single point, 3 runs (14 atoms): from 9 s (50 k-points, spin-polarised) to 27 s (432 k-points, spin-polarised) on 4 vCPUs (Intel Xeon), summing to 51 s.", "PBEsol relaxation, 2 runs (14 atoms, spin-polarised): 10 s (432 k-points, 7 steps) and 15 s (243 k-points, 8 steps) on 16 vCPUs.", "PBEsol DFPT electron–phonon coupling with its ground state and Boltzmann resistivity, stopped early after an imaginary phonon (14 atoms, 243 k-points, 9-point q-mesh, spin-polarised): 62 min on 60 vCPUs (Intel Xeon).", "Together these used 62 vCPU-hours."]}}